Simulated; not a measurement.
{"formula": "Sc3S2", "space_group": "R-3c", "property": "Bader charges", "method": {"name": "r²SCAN, with Bader's analysis of the density", "program": "our DFT code", "known_error": "In our tests on over 100 crystals, our DFT code's and VASP's mean charges of an element differed by 0.01 e in the median, and by about 0.3 e at most, in perchlorates, where our DFT code's match a calculation with all the electrons."}, "notes": ["A Bader charge is not an oxidation state: in a salt it's usually smaller, and in an alloy it also counts how the atoms share the space.", "Our own script averages the atoms' charges, and gives any maximum of the density on a bond between two like atoms of a non-metal or metalloid to those atoms.", "Electrons between the atoms, as in an electride, count as an atom's unless the density has a maximum there."], "caution": "The crystal's structure or ground state is in some doubt; see the notes after the results.", "structure": {"cell": {"a": 6.229, "c": 17.771}, "sites": [["Sc", "18e", 0.3245, 0, 0.25], ["S", "12c", 0, 0, 0.1603]], "relaxed_in": "r²SCAN", "starting_structure": "a calculated one from the Alexandria database"}, "values": {"mean_charges_e": {"Sc": 1.3, "S": -1.95}, "mean_basin_volumes_Å3": {"Sc": 15.1, "S": 27.1}}, "ground_state": {"method": "r²SCAN", "program": "our DFT code", "energy_above_hull_meV_per_atom": 97, "magnetic_order": "none"}, "notes_on_the_results": {"notes": ["The remaining notes are on the crystal's structure and ground state.", "Another structure of this formula, one from Alexandria in space group R-3m, lies 88 meV per atom below the crystal."]}, "run_times": {"this_property": ["Our DFT code, r²SCAN single point with Bader charges (10 atoms, 448 k-points): 17 s on 4 vCPUs (AMD EPYC)."]}}